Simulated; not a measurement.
{"formula": "PdPtCu3", "space_group": "C2/m", "property": "electric field gradients and quadrupole couplings", "method": {"name": "r²SCAN", "program": "our DFT code", "known_error": "These runs use's own PAW data, which differ from the ground state's."}, "notes": ["The gradients are for atoms at rest. Vzz is the tensor's principal value of largest size. A coupling is the size of eQVzz/h, for the isotope's tabulated quadrupole moment Q (Stone, IAEA, INDC(NDS)-0833, 2021). A site's number counts its element's sites in the structure's order.", "Spin–orbit coupling is left out, which can move the gradients at and beside Pt. In our tests it moved some heavy elements' by next to nothing, and Bi's in Bi₂Se₃ by over half.", "We haven't compared a gradient at Pt with measurement, so the known error doesn't cover it."], "caution": "Some of these results are doubtful; see the notes after them.", "structure": {"cell": {"a": 13.175, "b": 3.815, "c": 5.237, "beta": 98.15}, "sites": [["Pd", "4i", 0.1005, 0, 0.0333], ["Pt", "4i", 0.3002, 0, 0.6545], ["Cu", "4i", 0.0954, 0, 0.5388], ["Cu", "4i", 0.3029, 0, 0.1578], ["Cu", "4i", 0.4997, 0, 0.2579]], "relaxed_in": "r²SCAN", "starting_structure": "a calculated one from the Alexandria database"}, "values": {"sites": {"Pd": {"Vzz_1e21_V_per_m2": -1.22, "asymmetry": 0.09, "isotope": "105Pd", "quadrupole_coupling_size_MHz": 19.5, "highest_NQR_line_MHz": 5.84}, "Pt": {"Vzz_1e21_V_per_m2": 4.61, "asymmetry": 0.66, "Vzz_axis": "at 33° to its shortest bond (to Cu)"}, "Cu1": {"Vzz_1e21_V_per_m2": -1.09, "asymmetry": 0.19, "isotope": "63Cu", "quadrupole_coupling_size_MHz": 5.81, "highest_NQR_line_MHz": 2.92}, "Cu2": {"Vzz_1e21_V_per_m2": 1.47, "asymmetry": 0.8, "isotope": "63Cu", "quadrupole_coupling_size_MHz": 7.8, "highest_NQR_line_MHz": 4.3}, "Cu3": {"Vzz_1e21_V_per_m2": 0.75, "asymmetry": 0.37, "isotope": "63Cu", "quadrupole_coupling_size_MHz": 3.97, "highest_NQR_line_MHz": 2.03}}}, "ground_state": {"method": "r²SCAN", "program": "our DFT code", "energy_above_hull_meV_per_atom": 26, "magnetic_order": "none"}, "notes_on_the_results": {"notes": ["By Löwdin's projections in our DFT code, Pt's d orbitals hold 9.18 electrons, and dxy + dx²−y² − (dxz + dyz)/2 − dz² is −0.10, with z along the axis of Vzz. These counts move charge from anions to cations, so they compare only between sites with like neighbours, and to about 0.03 electron. A positive imbalance makes Vzz more positive, but uneven p orbitals, which aren't counted, often outweigh it.", "The gradient at Pd and Pt is what is left of large parts that cancel. In our repeats of gradients over 0.3 × 10²¹ V/m² that passed our other checks, our DFT code's and VASP's sizes differed by over a quarter at 3 of 36 sites of Pd.", "At Pd, Cu1, Cu2 and Cu3, a coarser mesh of k-points may change the gradient by up to a quarter, or by 0.04 × 10²¹ V/m² where it is small.", "Where the asymmetry is near 1, Vzz's sign and axis say little."]}, "run_times": {"this_property": ["Our DFT code, r²SCAN single point with electric field gradients (10 atoms, 3,300 k-points): 35 s on 16 vCPUs (Intel Xeon).", "Our DFT code, r²SCAN single point with electric field gradients on a coarser k-mesh as a check (10 atoms, 1,500 k-points): 27 s on 16 vCPUs (Intel Xeon).", "Our DFT code, r²SCAN single point (10 atoms, 756 k-points): 33 s on 16 vCPUs (AMD EPYC).", "Together these used 25 vCPU-minutes."]}}